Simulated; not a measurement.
{"fragment": "AlCl2F", "formula": "AlCl2F", "face": "IrAl(110)", "about": "Part of a network of reactions for the thermal atomic layer deposition of IrAl on itself. The slab was cut from the crystal at rev-vdW-DF2's lattice (a = 3.006 Å), and is 6.5 Å thick, with its lowest 50% of atoms held and Al and Ir outermost. In rev-vdW-DF2 it had the lowest surface energy, by only 1 to 3%, of 8 endings of 5 low-index faces that aren't polar, each in its smallest cell, at chemical potentials midway between those of the film's equilibria with its two neighbouring solids. In rev-vdW-DF2's tests of this slab with Cl, CO and an adatom, a finer k-mesh than the energies' moved an energy of adsorption by up to 0.04 eV (2.2%), a wider cell (where the site was the same) by 0.02 eV (1.0%), and more held layers by 0.08 eV (4.1%), where the percentages are of those energies' mean size.", "method": "Plane-wave PAW DFT. rev-vdW-DF2 made the structures and vibrations, from starts that learned potentials proposed, and r²SCAN+rVV10, optB88-vdW and RPBE are single points on those structures. optB88-vdW is close kin to rev-vdW-DF2, so their agreement shows little, and RPBE has no dispersion, so it binds large fragments too weakly. A star marks what is adsorbed. Each fragment is alone in its cell on a clean face, where a film that grows is crowded and rough. Energies are electronic, with no zero-point energy unless they say so. The slab is Al32Ir32, with its lowest 32 atoms held, in a cell of 1.02 nm² by 22.5 Å, with a dipole correction. Its k-mesh is 2×2 shifted for structures and 3×3 for energies, which are extrapolated from a Gaussian smearing of 0.2 eV. Each energy had a search for lower electronic states. rev-vdW-DF2's also tested for a magnet, and the other methods have spin only where it found one. Free molecules and solids were relaxed in rev-vdW-DF2 too, in cells and meshes of their own, and each method has one cutoff for them and the slab. Atoms count as bonded within 1.22 times the sum of their covalent radii plus 0.1 Å, and hollows of different stacking aren't told apart. Wavenumbers are with the slab held still, so by the reduced mass the stretch of a bond to one of its atoms is too low, by up to about half where that atom is much the lighter.", "search": "The learned potential PET-MAD relaxed 112 starts, which were made by docking it at random sites. It then tried 64 changes to the lowest. Another learned potential relaxed 144 more starts. DFT relaxed 5 of the proposed structures.", "known_errors": ["Against 9 binding energies of H, O and small molecules on Ru, Rh and Ir, derived from measurements, the mean absolute error was 0.33 eV (29% of the mean size) in rev-vdW-DF2, 0.49 (43%) in r²SCAN+rVV10, 0.33 (29%) in optB88-vdW and 0.29 (25%) in RPBE. In rev-vdW-DF2, all of them were too strong. RPBE's error is mostly that of NH₃ and two alkanes, which it binds too weakly or not at all. In rev-vdW-DF2, 7 differences between them of over 0.2 eV (0.61 on average) were 25% off, and 100% had the right sign. So rev-vdW-DF2 missed our pass mark (0.2 eV and 25%, with differences under 50% off and 85% right in sign). Trends between faces are barely tested. No measured case had a halogen, a precursor or a large ligand, or was on Mo or a compound.", "In all 26 whole reactions that were checked against tabulated enthalpies (of metal halides, carbonyls and RuO₄), all four methods put the way from the gaseous precursor to the film too far uphill, by a mean 1.6 to 1.9 eV a molecule (47% to 57% of the mean size). Their spread doesn't show this error, and how it's shared among the steps is unknown.", "A random 75 early fragments were searched again, about three times as hard and from another seed. In rev-vdW-DF2 that found a state over 0.1 eV lower (3% of a mean formation energy) in 6 of them, by at most 0.8 eV. The larger ones among them had had about 50 to 65 starts on PET-MAD, where later ones have 112."], "first_starts_that_became_something_else_on_PET-MAD": {"AlClF* + Cl*": 7}, "adsorption_energy_eV": {"reaction": "AlCl2F(g) → AlCl2F*", "rev-vdW-DF2": -2.21, "r²SCAN+rVV10": -2.5, "optB88-vdW": -2.24, "RPBE": -1.31, "range": "1.19 eV, 58% of their mean size (0.29 eV without RPBE)", "signs": "agree"}, "formation_energy_eV": {"reaction": "Al(solid) + 2 HCl(g) + HF(g) → AlCl2F* + 1.5 H2(g)", "rev-vdW-DF2": -5.46, "r²SCAN+rVV10": -5.85, "optB88-vdW": -5.79, "RPBE": -4.42, "range": "1.43 eV, 27% of their mean size (0.39 eV without RPBE)", "signs": "agree"}, "desorption": {"about": "Whole, by detailed balance with an ideal gas, assuming that every collision sticks with no barrier, on 15 sites a nm². It may react sooner. The adsorbate's atoms vibrate harmonically on a rigid slab, with imaginary modes and those under 50 cm⁻¹ raised to that, which understates the entropy of what is loosely bound.", "°C": [200, 300, 400], "rev-vdW-DF2_zero_point_change_on_adsorbing_eV": 0.02, "free_energy_of_adsorption_at_10_Pa_eV": {"rev-vdW-DF2": [-0.88, -0.61, -0.35], "r²SCAN+rVV10": [-1.16, -0.9, -0.63], "optB88-vdW": [-0.9, -0.63, -0.37], "RPBE": [0.02, 0.29, 0.55]}, "log10_rate_constant_per_s": {"rev-vdW-DF2": [-5.5, -1.5, 1.2], "r²SCAN+rVV10": [-8.5, -4.0, -0.9], "optB88-vdW": [-5.7, -1.8, 1.0], "RPBE": [4.1, 6.4, 7.9], "range": [12.6, 10.4, 8.8], "range_without_RPBE": [3.0, 2.5, 2.1]}}, "in_rev-vdW-DF2": {"bonded": "Al to 1 Al and 1 Ir; Cl to 1 Ir; F to 1 Al", "bonds_to_the_slab_Å": {"Al1–Ir(s)": [2.45], "Al1–Al(s)": [2.84], "Cl3–Ir(s)": [2.56], "F4–Al(s)": [1.89]}, "own_bonds_Å": {"Al1–Cl2": 2.11, "Al1–Cl3": 2.29, "Al1–F4": 1.82}, "bader_charge_e": -0.12, "bader_charges_e": {"Al1": 2.29, "Cl2": -0.8, "Cl3": -0.66, "F4": -0.94}, "work_function_eV": {"clean": 5.22, "with_it": 5.81}, "d_band_centre_of_the_bonded_atoms_when_clean_eV": -1.69, "largest_move_of_a_slab_atom_Å": 0.27, "wavenumbers_cm-1": "46 61 73 101 169 180 200 233 330 342 487 555", "poses_and_their_eV_above_it_on_the_structures_mesh": [["Al to 1 Al and 1 Ir; Cl to 1 Ir; F to 1 Al", 0.0], ["Al to 2 Al and 1 Ir; Cl to 1 Al; F to 1 Al", 0.08], ["Al to 1 Al and 1 Ir; Cl to 1 Al; Cl to 1 Ir", 0.18], ["Al to 1 Al and 1 Ir; Cl to 1 Ir; F to 1 Al", 0.25], ["Al to 1 Al and 1 Ir; Cl to 1 Ir; Cl to 1 Al and 1 Ir", 0.3]], "structure_Å": "Al1 0.00 0.00 2.14; Cl2 -0.93 -0.60 3.94; Cl3 0.58 2.21 2.32; F4 1.74 -0.53 2.12; Al(s) 2.04 -0.52 0.25; Ir(s) -0.64 -0.43 -0.18; Ir(s) 1.14 1.99 -0.17"}, "run_times": ["a search for a fragment's poses with the learned potential PET-MAD (68 atoms): 244 s on 16 vCPUs (AMD EPYC).", "relaxations with a learned potential, and not DFT (68 atoms): 16 s on one shared H100.", "rev-vdW-DF2 relaxation of a slab, 6 runs (64 to 68 atoms): 18 to 76 s each on 16 vCPUs (AMD EPYC, Intel Xeon).", "rev-vdW-DF2 single point on a slab, with a search for lower electronic states, 4 runs (64 to 68 atoms): 18 to 461 s each on 16 vCPUs (AMD EPYC, Intel Xeon).", "r²SCAN+rVV10 single point on a slab, with a search for lower electronic states, 2 runs (64 to 68 atoms): 67 to 94 s each on 16 vCPUs (AMD EPYC).", "optB88-vdW single point on a slab, with a search for lower electronic states, 2 runs (64 to 68 atoms): 23 to 24 s each on 16 vCPUs (AMD EPYC).", "RPBE single point on a slab, with a search for lower electronic states, 2 runs (64 to 68 atoms): 18 to 38 s each on 16 vCPUs (AMD EPYC, Intel Xeon).", "rev-vdW-DF2 force constants of an adsorbate by finite differences in the DFT code (68 atoms): 187 s on 16 vCPUs (AMD EPYC)."]}